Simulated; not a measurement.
{"material": "TaIr on BP(110)", "family": "metallic compounds on III–V and II–VI semiconductors", "design": {"semiconductor": "BP", "face": "(110)", "contact": "TaIr"}, "name": "TaIr on BP(110)", "semiconductor": "BP", "semiconductor_face": "(110)", "contact": "TaIr", "contact_structure": "relaxed from COD 1523600", "contact_space_group": "Pmma", "spin": "none, so any magnetic order is left out", "terminating_element": null, "segregated_element": null, "method": "Periodic cells of alternating semiconductor and contact, each with two interfaces and its own orientation of the contact, which takes the strain. The learned potential PET-MAD chose each cell's endings and arrangement. Our DFT code then relaxed all but the semiconductor's middle in r²SCAN (PAW, 480 eV). A barrier joins r²SCAN's Fermi level to the bulk's HSE06 band edges through the electrostatic potential in that middle, with spin–orbit coupling in the valence edge. It and the interface energy are means of the cell's two interfaces. The interface energy is against the bulk semiconductor and the strained contact, whose strain energy is the learned potential's, at the chemical potentials given, which are in the middle of any range that is left free, and against the pure element for any added atoms. That with no reservoir has each cell at the potentials that favour it least, of those that the two crystals allow. A relaxation has settled once its forces are under 0.12 eV/Å and the next step promises under 0.03 eV, or once they are under 0.35 eV/Å and two steps have gained under 0.03 eV.", "check_against_measurements": {"summary": "This method failed its comparison with measurements on such contacts. Against 47 published barriers of cleanly laid contacts on III–V crystals, nearly all pure metals and two on an antimony-covered face, it was 0.30 eV off (root mean square), and 0.19 eV too low on average. The difference between two contacts on one crystal was 0.22 eV off, which is worse than the 0.17 eV of predicting none, though the difference between two semiconductors under one metal did beat that. These compounds, the ordered alloys and interface energies are unchecked. So these values are this method's, and aren't known to be a real contact's.", "properties": {}}, "notes": ["with one cell, the barrier is that of the arrangement found, and another search could give a different one", "every interface is clean and at 0 K; the search lets the outer 3 to 4 Å of each crystal mix, which for a reactive metal can take up most or all of the contact, as that may be only 11 Å thick", "the search is short and can miss the lowest arrangement, and the barriers have no image lowering or band bending", "the k-mesh is shifted to leave out the zone's centre, so states at a band's very edge aren't sampled; a negative barrier means that the Fermi level lies in the band, and its size is rough", "VASP supplied the band edges' small steps from the k-mesh to the true extrema, and the spin–orbit shift"], "electron_barrier_eV": 1.21, "hole_barrier_eV": 0.73, "hse06_band_gap_eV": 1.95, "interface_energy_J_per_m2": 1.76, "interface_energy_with_no_reservoir_J_per_m2": 1.87, "values_are": "means over the cells", "cells_without_a_result": 0, "barrier_standard_error_eV": 0.14, "barrier_standard_error_is": "from the 0.14 eV by which such a contact's cells usually scatter", "chemical_potentials_against_the_elements_eV": {"B": -0.48, "P": -0.48, "Ta": -0.64, "Ir": -0.64}, "cells": [{"contact_face": "(100)", "contact_strains_percent": [6.4, -1.1], "area_angstrom2": 72.6, "formula": "B63Ir30P65Ta30", "electron_barrier_eV": 1.21, "hole_barrier_eV": 0.73, "interface_energy_J_per_m2": 1.76, "rough_electron_barriers_at_the_semiconductors_upper_and_lower_faces_from_the_field_in_its_middle_eV": [1.08, 1.35], "k_mesh": [6, 2, 1], "largest_force_eV_per_angstrom": 0.109, "relaxation_settled": true, "thickest_mixed_layer_angstrom": 0.0, "contact_atoms": 60, "contact_atoms_over_3.6_angstrom_from_the_semiconductors": 40, "structure_from_the_learned_potential": {"lattice_angstrom": [[3.205, 4.532, 0.0], [-9.614, 9.064, 0.0], [-1.482, -0.729, 34.322]], "species": ["Ta", "Ir", "Ir", "Ir", "Ir", "Ta", "Ta", "Ta", "Ta", "Ir", "Ta", "Ir", "Ta", "Ir", "Ir", "Ta", "Ir", "Ir", "Ta", "Ta", "P", "B", "B", "P", "B", "P", "P", "P", "P", "P", "P", "B", "P", "B", "B", "P", "B", "B", "B", "B", "P", "B", "B", "P", "P", "P", "B", "P", "B", "P", "B", "P", "B", "P", "B", "P", "B", "P", "B", "P", "B", "P", "B", "P", "B", "P", "B", "P", "B", "P", "B", "P", "B", "P", "B", "P", "B", "P", "B", "P", "B", "P", "B", "P", "B", "P", "B", "P", "B", "P", "B", "P", "B", "P", "B", "P", "B", "P", "B", "P", "B", "P", "B", "P", "B", "P", "B", "P", "B", "P", "B", "P", "B", "P", "B", "P", "B", "P", "B", "P", "B", "P", "B", "P", "B", "P", "B", "P", "B", "B", "P", "P", "B", "B", "B", "P", "P", "P", "B", "B", "B", "P", "P", "B", "P", "P", "P", "B", "Ir", "Ta", "Ta", "Ir", "Ta", "Ta", "Ta", "Ir", "Ir", "Ir", "Ir", "Ta", "Ir", "Ta", "Ta", "Ir", "Ta", "Ta", "Ir", "Ir", "Ta", "Ta", "Ta", "Ta", "Ta", "Ir", "Ir", "Ir", "Ir", "Ir", "Ir", "Ir", "Ir", "Ir", "Ir", "Ta", "Ta", "Ta", "Ta", "Ta"], "cartesian_positions_angstrom": [[-2.123, 9.284, -14.47], [-4.902, 9.465, -14.503], [-6.351, 11.968, -14.498], [1.795, 5.334, -14.443], [-2.81, 3.389, -14.523], [-1.393, 5.746, -14.452], [-6.691, 7.406, -14.494], [-8.126, 9.864, -14.504], [0.101, 3.238, -14.496], [-3.745, 6.961, -14.392], [-6.143, 10.422, -12.366], [-7.795, 8.228, -12.271], [0.483, 6.399, -12.31], [-3.358, 10.26, -12.192], [-0.96, 3.973, -12.253], [-3.308, 5.151, -12.246], [-2.07, 7.74, -12.258], [0.155, 1.442, -12.126], [-4.862, 7.811, -12.174], [2.002, 3.714, -12.166], [-1.499, 5.95, -10.675], [0.143, 4.561, -10.519], [-6.599, 8.996, -10.48], [-7.86, 10.561, -10.507], [-3.002, 8.819, -10.506], [-4.856, 5.758, -10.436], [1.779, 5.659, -10.357], [-4.81, 10.018, -10.341], [-6.398, 12.483, -8.834], [-6.466, 7.929, -8.84], [-3.193, 3.402, -8.864], [-4.827, 6.831, -8.814], [0.01, 3.476, -8.837], [-1.563, 6.775, -8.82], [-4.834, 11.29, -8.785], [-3.168, 7.878, -8.819], [-1.562, 2.306, -8.787], [1.604, 2.346, -8.768], [-3.2, 4.519, -7.248], [0.015, 0.005, -7.217], [-4.808, 5.665, -7.222], [-6.434, 9.067, -7.221], [-3.196, 9.053, -7.228], [-1.597, 5.652, -7.229], [-8.018, 10.216, -7.212], [1.629, 5.686, -7.198], [0.018, 4.563, -7.212], [-4.81, 10.173, -7.193], [-4.81, 11.321, -5.604], [-6.417, 7.927, -5.616], [-1.598, 6.794, -5.62], [-3.204, 3.406, -5.621], [-4.809, 6.796, -5.615], [-3.199, 7.927, -5.616], [1.604, 2.273, -5.606], [-6.405, 12.464, -5.613], [-1.596, 2.277, -5.602], [0.007, 3.411, -5.613], [-6.409, 9.064, -4.006], [-4.807, 10.197, -4.006], [-3.205, 4.532, -4.006], [-1.602, 5.665, -4.006], [-3.205, 9.064, -4.006], [-4.807, 5.665, -4.006], [0.0, 0.0, -4.006], [-8.012, 10.197, -4.006], [0.0, 4.532, -4.006], [1.602, 5.665, -4.006], [-4.807, 11.33, -2.403], [-6.409, 7.931, -2.403], [-1.602, 6.798, -2.403], [-3.205, 3.399, -2.403], [-4.807, 6.798, -2.403], [-3.205, 7.931, -2.403], [1.602, 2.266, -2.403], [-6.409, 12.463, -2.403], [-1.602, 2.266, -2.403], [0.0, 3.399, -2.403], [-6.409, 9.064, -0.801], [-4.807, 10.197, -0.801], [-3.205, 4.532, -0.801], [-1.602, 5.665, -0.801], [-3.205, 9.064, -0.801], [-4.807, 5.665, -0.801], [0.0, 0.0, -0.801], [-8.012, 10.197, -0.801], [0.0, 4.532, -0.801], [1.602, 5.665, -0.801], [-4.807, 11.33, 0.801], [-6.409, 7.931, 0.801], [-1.602, 6.798, 0.801], [-3.205, 3.399, 0.801], [-4.807, 6.798, 0.801], [-3.205, 7.931, 0.801], [1.602, 2.266, 0.801], [-6.409, 12.463, 0.801], [-1.602, 2.266, 0.801], [0.0, 3.399, 0.801], [-6.409, 9.064, 2.403], [-4.807, 10.197, 2.403], [-3.205, 4.532, 2.403], [-1.602, 5.665, 2.403], [-3.205, 9.064, 2.403], [-4.807, 5.665, 2.403], [0.0, 0.0, 2.403], [-8.012, 10.197, 2.403], [0.0, 4.532, 2.403], [1.602, 5.665, 2.403], [-4.807, 11.33, 4.006], [-6.409, 7.931, 4.006], [-1.602, 6.798, 4.006], [-3.205, 3.399, 4.006], [-4.807, 6.798, 4.006], [-3.205, 7.931, 4.006], [1.602, 2.266, 4.006], [-6.409, 12.463, 4.006], [-1.602, 2.266, 4.006], [0.0, 3.399, 4.006], [-6.409, 9.067, 5.62], [-4.807, 10.186, 5.606], [-3.199, 4.542, 5.604], [-1.606, 5.686, 5.629], [-3.203, 9.074, 5.619], [-4.801, 5.674, 5.626], [-0.014, -0.01, 5.567], [-8.027, 10.179, 5.607], [-0.01, 4.525, 5.622], [1.593, 5.652, 5.603], [-4.827, 11.339, 7.159], [-1.607, 2.27, 7.184], [-6.43, 12.413, 7.135], [-3.179, 3.411, 7.21], [-1.617, 6.873, 7.219], [-4.792, 6.825, 7.234], [1.592, 2.236, 7.214], [-6.419, 7.92, 7.234], [-0.01, 3.367, 7.244], [-3.216, 7.978, 7.268], [3.165, 4.515, 8.568], [-3.107, 4.546, 8.742], [-0.049, 4.562, 8.75], [1.573, 5.623, 8.83], [-1.544, 5.769, 8.839], [-3.206, 9.167, 8.819], [-4.716, 5.65, 8.886], [-8.079, 10.154, 8.858], [-4.631, 10.468, 8.892], [-6.653, 8.741, 8.978], [-7.357, 7.377, 10.729], [-4.505, 7.493, 10.784], [-1.591, 2.619, 10.949], [-1.208, 7.03, 10.876], [3.004, 4.375, 10.731], [-6.124, 9.948, 10.825], [-3.114, 5.042, 10.967], [0.237, 4.675, 10.92], [1.284, 2.143, 10.931], [-2.711, 9.42, 10.945], [-5.745, 8.323, 12.968], [-1.189, 5.515, 13.115], [-6.362, 11.85, 12.884], [-2.585, 7.866, 13.145], [0.278, 3.196, 13.208], [-2.914, 3.341, 13.278], [-8.06, 9.559, 13.112], [-4.018, 10.466, 13.081], [-4.39, 5.876, 13.156], [1.925, 5.441, 13.026], [-6.013, 10.006, 15.314], [2.236, 3.415, 15.29], [0.786, 6.042, 15.332], [-3.193, 5.112, 15.418], [-4.555, 7.641, 15.37], [-7.69, 7.814, 15.151], [0.446, 1.326, 15.317], [-0.862, 3.853, 15.438], [-1.599, 7.3, 15.592], [-2.931, 9.855, 15.4], [-4.719, 9.391, 17.589], [-6.135, 11.85, 17.531], [1.971, 5.201, 17.559], [-2.596, 3.193, 17.529], [-3.348, 6.851, 17.8], [-7.751, 9.543, 17.534], [0.46, 2.909, 17.595], [-1.036, 5.444, 17.692], [-1.681, 9.113, 17.699], [-6.354, 7.131, 17.529]]}, "structure_relaxed_in_r2scan": {"lattice_angstrom": [[3.205, 4.532, 0.0], [-9.614, 9.064, 0.0], [-1.307, -0.673, 34.309]], "species": ["Ta", "Ir", "Ir", "Ir", "Ir", "Ta", "Ta", "Ta", "Ta", "Ir", "Ta", "Ir", "Ta", "Ir", "Ir", "Ta", "Ir", "Ir", "Ta", "Ta", "P", "B", "B", "P", "B", "P", "P", "P", "P", "P", "P", "B", "P", "B", "B", "P", "B", "B", "B", "B", "P", "B", "B", "P", "P", "P", "B", "P", "B", "P", "B", "P", "B", "P", "B", "P", "B", "P", "B", "P", "B", "P", "B", "P", "B", "P", "B", "P", "B", "P", "B", "P", "B", "P", "B", "P", "B", "P", "B", "P", "B", "P", "B", "P", "B", "P", "B", "P", "B", "P", "B", "P", "B", "P", "B", "P", "B", "P", "B", "P", "B", "P", "B", "P", "B", "P", "B", "P", "B", "P", "B", "P", "B", "P", "B", "P", "B", "P", "B", "P", "B", "P", "B", "P", "B", "P", "B", "P", "B", "B", "P", "P", "B", "B", "B", "P", "P", "P", "B", "B", "B", "P", "P", "B", "P", "P", "P", "B", "Ir", "Ta", "Ta", "Ir", "Ta", "Ta", "Ta", "Ir", "Ir", "Ir", "Ir", "Ta", "Ir", "Ta", "Ta", "Ir", "Ta", "Ta", "Ir", "Ir", "Ta", "Ta", "Ta", "Ta", "Ta", "Ir", "Ir", "Ir", "Ir", "Ir", "Ir", "Ir", "Ir", "Ir", "Ir", "Ta", "Ta", "Ta", "Ta", "Ta"], "cartesian_positions_angstrom": [[-2.141, 9.297, -14.472], [-4.97, 9.449, -14.48], [-6.41, 11.955, -14.482], [1.751, 5.305, -14.44], [-2.892, 3.345, -14.51], [-1.534, 5.719, -14.388], [-6.817, 7.377, -14.454], [-8.188, 9.878, -14.516], [-0.021, 3.203, -14.493], [-3.796, 6.982, -14.383], [-6.223, 10.349, -12.352], [-7.904, 8.164, -12.226], [0.419, 6.367, -12.317], [-3.378, 10.24, -12.204], [-0.985, 3.943, -12.235], [-3.374, 5.075, -12.149], [-2.111, 7.666, -12.27], [0.132, 1.424, -12.114], [-4.864, 7.801, -12.171], [1.966, 3.632, -12.187], [-1.58, 5.953, -10.645], [0.124, 4.561, -10.522], [-6.612, 8.971, -10.476], [-7.9, 10.535, -10.48], [-3.088, 8.833, -10.502], [-4.919, 5.763, -10.419], [1.794, 5.614, -10.361], [-4.849, 10.067, -10.342], [-6.406, 12.513, -8.827], [-6.473, 7.931, -8.82], [-3.184, 3.404, -8.896], [-4.848, 6.832, -8.797], [0.002, 3.467, -8.828], [-1.568, 6.776, -8.815], [-4.843, 11.306, -8.779], [-3.183, 7.884, -8.817], [-1.559, 2.282, -8.783], [1.603, 2.351, -8.759], [-3.197, 4.51, -7.247], [0.008, 0.005, -7.189], [-4.808, 5.655, -7.218], [-6.442, 9.07, -7.212], [-3.202, 9.051, -7.223], [-1.604, 5.653, -7.225], [-8.029, 10.216, -7.2], [1.619, 5.676, -7.191], [0.005, 4.555, -7.207], [-4.819, 10.176, -7.198], [-4.816, 11.319, -5.603], [-6.421, 7.924, -5.613], [-1.6, 6.792, -5.618], [-3.208, 3.406, -5.62], [-4.81, 6.794, -5.613], [-3.2, 7.924, -5.614], [1.601, 2.273, -5.601], [-6.409, 12.464, -5.602], [-1.605, 2.274, -5.602], [0.001, 3.406, -5.606], [-6.409, 9.064, -4.006], [-4.807, 10.197, -4.006], [-3.205, 4.532, -4.006], [-1.602, 5.665, -4.006], [-3.205, 9.064, -4.006], [-4.807, 5.665, -4.006], [0.0, 0.0, -4.006], [-8.012, 10.197, -4.006], [0.0, 4.532, -4.006], [1.602, 5.665, -4.006], [-4.807, 11.33, -2.403], [-6.409, 7.931, -2.403], [-1.602, 6.798, -2.403], [-3.205, 3.399, -2.403], [-4.807, 6.798, -2.403], [-3.205, 7.931, -2.403], [1.602, 2.266, -2.403], [-6.409, 12.463, -2.403], [-1.602, 2.266, -2.403], [0.0, 3.399, -2.403], [-6.409, 9.064, -0.801], [-4.807, 10.197, -0.801], [-3.205, 4.532, -0.801], [-1.602, 5.665, -0.801], [-3.205, 9.064, -0.801], [-4.807, 5.665, -0.801], [0.0, 0.0, -0.801], [-8.012, 10.197, -0.801], [0.0, 4.532, -0.801], [1.602, 5.665, -0.801], [-4.807, 11.33, 0.801], [-6.409, 7.931, 0.801], [-1.602, 6.798, 0.801], [-3.205, 3.399, 0.801], [-4.807, 6.798, 0.801], [-3.205, 7.931, 0.801], [1.602, 2.266, 0.801], [-6.409, 12.463, 0.801], [-1.602, 2.266, 0.801], [0.0, 3.399, 0.801], [-6.409, 9.064, 2.403], [-4.807, 10.197, 2.403], [-3.205, 4.532, 2.403], [-1.602, 5.665, 2.403], [-3.205, 9.064, 2.403], [-4.807, 5.665, 2.403], [0.0, 0.0, 2.403], [-8.012, 10.197, 2.403], [0.0, 4.532, 2.403], [1.602, 5.665, 2.403], [-4.807, 11.33, 4.006], [-6.409, 7.931, 4.006], [-1.602, 6.798, 4.006], [-3.205, 3.399, 4.006], [-4.807, 6.798, 4.006], [-3.205, 7.931, 4.006], [1.602, 2.266, 4.006], [-6.409, 12.463, 4.006], [-1.602, 2.266, 4.006], [0.0, 3.399, 4.006], [-6.408, 9.069, 5.618], [-4.801, 10.191, 5.6], [-3.203, 4.536, 5.609], [-1.605, 5.672, 5.616], [-3.198, 9.072, 5.62], [-4.799, 5.678, 5.625], [-0.007, -0.011, 5.568], [-8.021, 10.187, 5.614], [-0.004, 4.526, 5.616], [1.602, 5.651, 5.604], [-4.819, 11.348, 7.164], [-1.602, 2.272, 7.183], [-6.417, 12.437, 7.128], [-3.191, 3.396, 7.205], [-1.621, 6.835, 7.21], [-4.785, 6.825, 7.228], [1.604, 2.253, 7.219], [-6.408, 7.934, 7.231], [0.002, 3.378, 7.229], [-3.199, 7.967, 7.251], [3.207, 4.553, 8.558], [-3.128, 4.444, 8.807], [-0.04, 4.541, 8.76], [1.599, 5.635, 8.846], [-1.517, 5.745, 8.837], [-3.199, 9.14, 8.813], [-4.717, 5.671, 8.88], [-8.058, 10.218, 8.874], [-4.628, 10.42, 8.866], [-6.561, 8.817, 8.96], [-7.32, 7.343, 10.674], [-4.509, 7.508, 10.798], [-1.531, 2.736, 10.913], [-1.082, 7.077, 10.788], [3.074, 4.287, 10.679], [-6.124, 9.96, 10.844], [-3.076, 5.167, 10.92], [0.356, 4.68, 10.888], [1.253, 2.038, 11.1], [-2.695, 9.403, 10.94], [-5.703, 8.35, 12.988], [-1.126, 5.597, 13.116], [-6.258, 11.898, 12.919], [-2.483, 7.925, 13.14], [0.442, 3.383, 13.253], [-2.861, 3.427, 13.174], [-8.014, 9.535, 13.186], [-3.998, 10.47, 13.064], [-4.336, 5.928, 13.13], [2.115, 5.566, 12.949], [-5.892, 10.036, 15.342], [2.448, 3.541, 15.307], [1.1, 6.37, 15.222], [-3.206, 5.034, 15.384], [-4.467, 7.63, 15.392], [-7.563, 7.818, 15.173], [0.595, 1.482, 15.342], [-0.578, 4.173, 15.539], [-1.453, 7.164, 15.566], [-2.83, 9.804, 15.355], [-4.623, 9.4, 17.604], [-6.037, 11.869, 17.546], [2.012, 5.201, 17.476], [-2.457, 3.266, 17.52], [-3.213, 6.85, 17.833], [-7.607, 9.504, 17.549], [0.56, 2.852, 17.649], [-0.855, 5.556, 17.761], [-1.597, 9.097, 17.655], [-6.256, 7.081, 17.535]]}}], "notes_on_the_results": {"notes": ["the search could add or remove atoms at the chemical potentials given, as if from a reservoir, and the interface energy includes what that gained; had the two crystals been their only source, with pure elements left over, the same cells would give 1.87 J/m², or less if those elements reacted in turn"]}, "run_times": ["structure search with the learned potential PET-MAD (188 atoms): 798 s on 16 vCPUs (Intel Xeon).", "r²SCAN relaxation in our DFT code (188 atoms): 755 s on 16 vCPUs (Intel Xeon).", "r²SCAN single point in our DFT code (188 atoms): 897 s on 16 vCPUs (Intel Xeon)."]}